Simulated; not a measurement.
{"formula": "Nd2MoC2", "space_group": "P4_2/mnm", "property": "electric field gradients and quadrupole couplings", "method": {"name": "r²SCAN", "program": "our DFT code", "known_error": "In our tests on 74 crystals, 83 quadrupole couplings of various elements lay typically 10% from the measured ones, and within 25% four times in five, though small ones can be far off."}, "notes": ["The gradients are for atoms at rest. Vzz is the tensor's principal value of largest size. A coupling is the size of eQVzz/h, for the isotope's tabulated quadrupole moment Q (Stone, IAEA, INDC(NDS)-0833, 2021). A site's number counts its element's sites in the structure's order.", "In our tests on five metals of lanthanides with 4f in the core, each relaxed in both codes, our DFT code's and VASP's gradients at atoms other than the lanthanide and Pt differed by up to a quarter, and small ones and their asymmetries by more.", "Any hyperfine field from the 4f moments of Nd is left out.", "The remaining notes are on the crystal's structure and ground state.", "Nd is calculated as trivalent, with its 4f electrons held in the core, so their moment and levels are left out. Its PAW file is pslibrary's, regenerated with an added f projector that was set by agreement with VASP."], "caution": "Some of these results are doubtful; see the notes after them.", "values": {"sites": {"Nd": {"Vzz_1e21_V_per_m2": null}, "Mo": {"Vzz_1e21_V_per_m2": -8.01, "asymmetry": 0.57, "Vzz_axis": "at right angles to c", "isotope": "95Mo", "quadrupole_coupling_size_MHz": 4.26, "highest_NQR_line_MHz": 1.21}, "C1": {"Vzz_1e21_V_per_m2": -2.72, "asymmetry": 0.62}, "C2": {"Vzz_1e21_V_per_m2": -0.48, "asymmetry": 0.34}}}, "structure": {"cell": {"a": 5.831, "c": 10.368}, "sites": [["Nd", "8j", 0.1974, 0.1974, 0.3445], ["Mo", "4f", 0.1755, 0.1755, 0], ["C", "4c", 0, 0.5, 0], ["C", "4e", 0, 0, 0.1431]], "relaxed_in": "r²SCAN", "starting_structure": "a calculated one from the Materials Project"}, "ground_state": {"method": "r²SCAN", "program": "our DFT code", "energy_above_hull_meV_per_atom": 0, "magnetic_order_without_4f_moments": "none"}, "notes_on_the_results": {"notes": ["In 10²¹ V/m², Vzz comes out as −20.8 (asymmetry 0.33) at Nd. That isn't given as a value, since the 4f electrons are frozen as a round shell, which leaves out their own gradient.", "By Löwdin's projections, Mo's d orbitals hold 4.95 electrons, and dxy + dx²−y² − (dxz + dyz)/2 − dz² is +0.13, with z along the axis of Vzz. These counts move charge from anions to cations, so they compare only between sites with like neighbours, and to about 0.03 electron. A positive imbalance makes Vzz more positive, but uneven p orbitals, which aren't counted, often outweigh it.", "At C1 and C2, a coarser mesh of k-points may change the gradient by up to a quarter, or by 0.04 × 10²¹ V/m² where it is small."]}, "run_times": {"this_property": ["Our DFT code, r²SCAN single point with electric field gradients, 2 runs (20 atoms): 10 s (294 k-points) and 16 s (512 k-points) on 16 vCPUs (AMD EPYC).", "Our DFT code, r²SCAN single point (20 atoms, 294 k-points): 17 s on 16 vCPUs (AMD EPYC).", "Together these used 11 vCPU-minutes."]}}